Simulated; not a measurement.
{"formula": "La2YSi2", "space_group": "P4/mbm", "property": "surface energy and work function", "of": {"face": "(1 1 0)", "terminations": ["2 Y, with La at 0.80 Å beneath it as cut", "La, with Si at 0.69 Å beneath it as cut"]}, "method": {"name": "r²SCAN on a slab", "program": "dft", "known_error": "In our r²SCAN tests on four faces of Fe and Ni, work functions were 0.25 to 1.0 eV too low, and Fe's mean surface energy matched measurement; other magnets' are untested."}, "notes": ["The slab was started in the crystal's magnetic order, and no other was tried at the face.", "The surface stress is rough: in our test on one face of a metal, it went from 0.8 to 1.9 N/m with the mesh and the thickness.", "The cut breaks 16.1 La–Y (3.64 Å), 8.1 La–La (4.02 Å), 8.1 La–Si (3.23 Å) and 8.1 Y–Si (3.11 Å) bonds per nm², for the two new faces together.", "The slab's two sides differ, so its energy and stress are their means, and any pair of numbers is in the order of the terminations.", "The slab is bare and stoichiometric. A learned potential (PET-OMat) chose its cut and starting positions, from which r²SCAN relaxed it, with its middle held. A reconstruction may have been missed, and no other thickness was tried."], "caution": "The crystal's structure or ground state is in some doubt; see the notes after the results.", "structure": {"cell": {"a": 7.717, "c": 4.545}, "sites": [["La", "4g", 0.1766, 0.6766, 0], ["Y", "2b", 0, 0, 0.5], ["Si", "4h", 0.3867, 0.8867, 0.5]], "relaxed_in": "r²SCAN", "starting_structure": "a guess, made by putting other elements into another crystal's structure, and relaxing or resizing it with learned potentials", "slab": {"atoms": 20, "thickness_A": 10.9, "surface_cell": {"a": 4.54, "b": 10.91, "gamma": 90.0}}}, "values": {"mean_surface_energy_J_per_m2": 1.24, "work_function_eV": [2.84, 2.43], "mean_tensile_surface_stress_averaged_over_directions_N_per_m": 1.2, "outer_atoms_move_out_from_slab_middle_A": [{"Y": -0.18}, {"La": -0.24}]}, "ground_state": {"method": "r²SCAN", "program": "dft", "energy_above_hull_meV_per_atom": 0, "magnetic_order": "ferromagnetic", "kind_of_order_is_decided_in_this_method": false}, "notes_on_the_results": {"notes": ["Another cut of this face gives 1.14 J/m².", "The remaining notes are on the crystal's structure and ground state.", "The magnetic order is undecided, since the lowest states are too close to rank with confidence. DFT often gives a metal weak moments that the real one lacks, so this one's may not be real."]}, "run_times": {"this_property": ["The learned potential PET-OMat, first guess at the structure, which DFT may not use (10 atoms): 13 s on 4 vCPUs (AMD EPYC).", "The learned potential PET-OMat, screening and relaxations of candidate slabs, 4 runs (at most 96 atoms): from 30 s (1 face) to 3.1 min (12 faces) on 16 vCPUs, summing to 4.7 min.", "r²SCAN relaxation in a fixed cell, 5 runs (spin-polarised, cell with vacuum): from 2.1 min (30 atoms, 25 k-points, 4 steps) to 11 min (40 atoms, 24 k-points, 6 steps) on 16 vCPUs (Intel Xeon), summing to 27 min.", "r²SCAN single point, 9 runs (spin-polarised): from 58 s (10 atoms, 756 k-points) to 14 min (40 atoms, 48 k-points, cell with vacuum) on 16 vCPUs, summing to 29 min.", "Together these used 16 vCPU-hours.", "These runs were for 5 cuts of its faces together."]}}